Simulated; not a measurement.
{"title": "A matched pair for the selective deposition of Co: CoCp(CO)₂, with BuSH as the inhibitor, on Cu(111) and on SiOCH", "precursor": "CoCp(CO)₂ [dicarbonyl(cyclopentadienyl)cobalt]", "inhibitor": "BuSH [butanethiol]", "co-reactant": "H₂ [hydrogen]", "series": ["Selective deposition: each precursor, after BuSH [butanethiol], on two surfaces. The first is bare Cu(111), and the second is methylated amorphous SiO₂ (a model of SiOCH), with 2.8 Si–CH₃ and 1.4 OH per nm²", "Selective deposition: CoCp(CO)₂ [dicarbonyl(cyclopentadienyl)cobalt], after each inhibitor, on two surfaces. The first is bare Cu(111), and the second is methylated amorphous SiO₂ (a model of SiOCH), with 2.8 Si–CH₃ and 1.4 OH per nm²"], "method": "Plane-wave PAW DFT, on periodic slabs. Learned potentials quenched any glass and proposed the poses and paths, and r²SCAN+rVV10 refined the lowest, so it gives the structures, bond lengths and charges. The other functionals' energies are single points on those structures, with hybrids only where the slab has a gap. A lower pose or path may exist, and only a few sorts of first reaction were searched. On a layer those were up to three sorts at what is left of the surface, and one attack on the inhibitor.", "known_errors": "Such calculations failed our test of whether they predict a measured selectivity. A kinetic rule, which we fixed beforehand, turned their energies into a call of growth on one surface, on the other, or with no selectivity. It was right for 22 of 50 published cases (44%), where always saying “no selectivity” is right for 25. Of the 25 selective cases it got 6 and had 3 backwards, and it called 9 of the other 25 selective. Where all the functionals agreed it was right for 19 of 38. On 24 further cases it got 11, as does that same guess. This tests the slabs, the energies and that rule together, and says nothing of any one energy's accuracy. The simpler comparisons of rates that are given here weren't tested themselves, and neither they nor the methods' agreement should be read as a forecast of whether or where a film grows. Each surface is one small, ideal patch, which is taken to stay as it is. A rate is that of the most reactive site that was found, however scarce, so a face with few such sites can seem as reactive as one with many. Steps, grain boundaries, dirt, later reactions, the precursor's decomposition in the gas and the growth of nuclei are left out, so a ratio of first steps' rates isn't a film's selectivity. This method's transition states missed our check against measurements: r²SCAN+rVV10 put 18 of 19, mostly of small molecules on silicon and metals, lower against the gas than experiments do, and was off by 0.38 eV on average (76% of their mean size, or 3.7 decades in a rate at 250 °C), and rev-vdW-DF2 by 0.30 eV (59%). A second check judged r²SCAN+rVV10's mean errors by pass marks that we fixed beforehand. Its measurements are mostly of small molecules, and its desorptions mostly of weakly bound ones, near 200 K. The 55 free-energy barriers to desorption from metals were 22% off, mostly too high, which passes, but is no better than guessing one value for all (rev-vdW-DF2 was 30% off, mostly too low, and misses). Without Au and Ag r²SCAN+rVV10's error is 32%, which would miss. The 31 on bare oxides and graphite were 18% off, which passes (rev-vdW-DF2 was 29% off, and misses). The 20 prefactors of desorption were 1.5 decades off, mostly too high, which only just passes, but is no better than guessing one value for all. The 16 free-energy barriers to a first reaction on metals were 26% off, mostly too low, which misses (rev-vdW-DF2 was 26% off, mostly too low, and misses). The 14 free-energy barriers to a layer's decomposition on metals were 51% off, mostly too high, which misses, and is no better than guessing one value for all (rev-vdW-DF2 was 50% off, and misses). The worst was four times too high, in a perfect layer that left its fragments no free site, and 3 more layers gave no value. The 10 chances that a precursor reacts at a collision were 4.2 decades off, too high in 8, which misses, and is no better than guessing one value for all (rev-vdW-DF2 was 4.0 decades off, too high in 8, and misses). About half of those references are our estimates from the dose that saturates a face, whereas the calculation is for its best site. The 12 chances that H₂ or CH₄ reacts at a collision with a metal were 1.6 decades off, too high in 12, which passes (rev-vdW-DF2 was 1.0 decades off, too high in 10, and passes). The 43 full layers' densities were 27% off, which misses. On metals the outcome was right for 42 of 43 molecules that react on heating, and 18 of 27 that leave whole, which misses. Another 5 of its slowest cases hadn't ended. No rate was checked for a precursor of Mo, Ru or Hf, on a native oxide, or for any precursor on a layer. The SiOCH slab may not be in its lowest form. ", "definitions": "Energies are electronic ones, in eV, with no zero-point term. A binding energy, a top and a reaction energy count from the surface and the molecule apart, and are negative where they lie lower. A reaction's top is its highest saddle, or what stands in for one, and its products may lie higher still. Its barrier is that top above the whole molecule's bound state, as it's given. No barrier was searched between that state and the gas or a path's start, so the desorption barrier is taken as the binding's size. A reaction's values are those of the site where its path was followed, and its product may lie lower at another. A table of the fastest reaction's rates takes each method's own fastest at each temperature. But on a layer each reaction's way in from the gas was followed too, and gives the top where it's the harder step. A layer's loss counts from the intact layer, with any co-reactant apart. It's that of one of the better-held molecules, so a weaker one may go sooner, and the last ones later. A method that has no value for it is given r²SCAN+rVV10's in the fates. Those and the uptakes are a freshly dosed layer's, before any co-reactant. A star marks what is bound to the surface, and ·H a molecule or ligand that has taken up a hydrogen.", "rates": {"about": "Rates are by transition-state theory, from each named method's energies on r²SCAN+rVV10's structures, with a value for each temperature. The spread is the range of the methods' logarithms. rev-vdW-DF2 and optB88-vdW are close kin, so their agreement shows little. Gases are ideal, with their translation, rigid rotation, symmetry number and spin. Calculated vibrations are r²SCAN+rVV10's harmonic ones, of the whole molecule and of the surface's light atoms that it engages. A small imaginary one counts as real, and any under 50 cm⁻¹ is raised to that. Estimated vibrations come from a rule of ours, which turns a gas's rigid motions into soft vibrations and is fitted to calculated ones, so their prefactors are only typical ones. On 919 calculated states, most of them outside that fit, it misses the free energy's thermal part by 12% on average (about 13-fold in a rate at 280 °C), and by far more with bulky ligands, so it's shifted to match a like calculated state where there is one. For a bulky precursor that is bonded or reacting on an insulator's layer, that shift instead comes from fits of ours to how tightly its structure is held, made on about 4,000 calculated states. With each face left out in turn, they miss those states' thermal part by 5% on average (about threefold in a rate at 250 °C). They're less sure in the most crowded states, and at a top that is no saddle. On a conductor's layer the same fits are used, and are less sure, since they were made on insulators. They're corrected there by half of their mean miss on the clean face, for that precursor or else for others. Every site is taken to cover 0.2 nm², to match the calculated one, to ignore its neighbours and to trap each molecule that strikes it while it's empty. Desorption follows from that by detailed balance. “At once” marks a constant over kT/h, about 10¹³ s⁻¹, where this theory fails and no spread is given. A reaction's rate is how fast an unreacted site is converted for good, if that were its only reaction. A product can fall back until its by-product leaves, or until a further step uses it up, which is assumed to take a second. Only the time that a site spends unreacted is counted, so a rate can exceed that step's. A layer's group that leaves as a molecule counts as lost only once it's in the gas. An H atom that splits off an arriving molecule on a metal is assumed not to return. The rate includes the wait for a molecule, so it can't exceed the collisions, and methods that all reach that limit may still differ on the barrier. Tunnelling, other conformers and a weakly bound molecule's free gliding are left out, so the spread isn't the whole error. These are single steps on an ideal face, and not rates of growth.", "celsius": [150, 250, 350], "pressures_Pa": {"precursor": 10, "inhibitor": 100, "co-reactant": 100}}, "surfaces": {"Cu(111)": {"is": "bare Cu(111)", "work_function_eV": {"r²SCAN+rVV10": 4.93}}, "SiOCH": {"is": "methylated amorphous SiO₂ (a model of SiOCH), with 2.8 Si–CH₃ and 1.4 OH per nm²", "note": "This is one patch of 1.5 nm² of one glass, whose sites differ from each other and from other patches'. It has strained small rings, and hollows about 5 Å deep. Its methyls are all on top, where a real low-k film also has them inside, and often pores.", "slab's_band_edges_from_the_vacuum_eV": {"r²SCAN+rVV10": {"highest_filled": -7.73, "lowest_empty": -1.43}, "HSE06-D3(BJ)": {"highest_filled": -8.57, "lowest_empty": -1.24}}}}, "precursor_on_the_clean_surfaces": {"SiOCH": {"cell": "1.45 nm², 109 atoms before the gas, 1×1 k-points and 540 eV", "whole_molecule": {"held_by": "no bond or hydrogen bond, going by distances", "shortest_distances_Å": {"its C to the face's H": 2.5}, "bader_charge_of_the_bound_molecule_e": 0.03, "binding_energy_eV": {"r²SCAN+rVV10": -0.75, "rev-vdW-DF2": -0.63, "optB88-vdW": -0.94, "HSE06-D3(BJ)": -0.82, "ωB97M-V": -0.81, "spread": "0.31 eV (41%)"}, "vibrations": "calculated", "desorption": {"log10_prefactor_per_second_at_250_C": 17.6, "log10_rate_constant_per_second": {"r²SCAN+rVV10": [10.1, 11.5, 12.5], "rev-vdW-DF2": [11.4, 12.6, "at once"], "optB88-vdW": [7.8, 9.7, 10.9], "HSE06-D3(BJ)": [9.2, 10.8, 11.9], "ωB97M-V": [9.3, 10.9, 11.9], "spread": [3.6, 2.9, null]}}}, "fastest_reaction_by_r²SCAN+rVV10_at_250_C": {"equation": "O–H* + CoCp(CO)₂ → O–Co(CO)₂* + CpH", "sort": "exchange of its C₅H₅ with the face's O–H", "lengths_at_its_top_Å": {"O–H, parting": 1.38, "H–C, forming": 1.28, "Co–O, forming": 1.88}, "reaction_energy_with_the_by_product_in_the_gas_eV": {"r²SCAN+rVV10": 1.64, "rev-vdW-DF2": 1.52, "optB88-vdW": 1.27, "HSE06-D3(BJ)": 1.38, "ωB97M-V": 1.47, "spread": "0.37 eV (23%)"}, "desorption_barrier_of_the_by_product_eV": {"r²SCAN+rVV10": 0.84, "rev-vdW-DF2": 0.72, "optB88-vdW": 0.83, "HSE06-D3(BJ)": 0.71, "ωB97M-V": 0.82, "spread": "0.13 eV (15%)"}, "vibrations": "calculated", "log10_prefactor_per_second_at_250_C": 12.6}, "other_reactions": [{"equation": "CoCp(CO)₂ → Co(C₅H₅)(CO)* + CO", "r²SCAN+rVV10": {"reaction_energy_with_the_by_product_in_the_gas_eV": 1.65}}]}}, "inhibitor_on_the_clean_surfaces": {"Cu(111)": {"cell": "0.88 nm², 64 atoms before the gas, 4×4 k-points and 510 eV", "whole_molecule": {"held_by": "1 bond between its S and the face's Cu", "shortest_distances_Å": {"its S to the face's Cu": 2.34}, "bader_charge_of_the_bound_molecule_e": 0.05, "binding_energy_eV": {"r²SCAN+rVV10": -1.14, "rev-vdW-DF2": -0.9, "optB88-vdW": -1.0, "spread": "0.24 eV (21%)"}, "vibrations": "calculated", "desorption": {"log10_prefactor_per_second_at_250_C": 17.3, "log10_rate_constant_per_second": {"r²SCAN+rVV10": [4.6, 7.0, 8.7], "rev-vdW-DF2": [7.4, 9.3, 10.6], "optB88-vdW": [6.3, 8.4, 9.9], "spread": [2.8, 2.3, 1.9]}}}, "fastest_reaction_by_r²SCAN+rVV10_at_250_C": {"equation": "BuSH → SBu* + H*, by S–H scission", "doubts": ["Some of these results are doubtful; see the notes after them."], "sort": "scission of its S–H bond", "lengths_at_its_top_Å": {"S–H, parting": 1.67}, "bader_charge_of_the_gas's_atoms_at_its_end_e": -0.68, "reaction_energy_eV": {"r²SCAN+rVV10": -1.89, "rev-vdW-DF2": -1.42, "optB88-vdW": -1.44, "spread": "0.47 eV (25%)"}, "vibrations": "calculated", "log10_prefactor_per_second_at_250_C": 13.1, "notes_on_the_results": {"doubts": ["Its reaction energy is that of a lower form of the product, to which no way was calculated."]}}, "other_reactions": [{"equation": "BuSH → SH* + C₄H₉*", "doubts": ["Some of these results are doubtful; see the notes after them."], "r²SCAN+rVV10": {"reaction_energy_eV": -1.34}, "notes_on_the_results": {"doubts": ["At 250 °C its product mostly falls back.", "Its reaction energy is that of a lower form of the product, to which no way was calculated."]}}]}, "SiOCH": {"cell": "1.45 nm², 109 atoms before the gas, 1×1 k-points and 540 eV", "whole_molecule": {"held_by": "1 hydrogen bond between its S and the face's H and 1 hydrogen bond between its H and the face's O", "shortest_distances_Å": {"its S to the face's H": 2.22, "its H to the face's O": 2.27}, "bader_charge_of_the_bound_molecule_e": 0.06, "binding_energy_eV": {"r²SCAN+rVV10": -0.76, "rev-vdW-DF2": -0.75, "optB88-vdW": -0.96, "HSE06-D3(BJ)": -0.87, "ωB97M-V": -0.77, "spread": "0.21 eV (28%)"}, "vibrations": "calculated", "desorption": {"log10_prefactor_per_second_at_250_C": 16.9, "log10_rate_constant_per_second": {"r²SCAN+rVV10": [9.3, 10.8, 11.7], "rev-vdW-DF2": [9.4, 10.8, 11.8], "optB88-vdW": [6.8, 8.8, 10.1], "HSE06-D3(BJ)": [7.9, 9.6, 10.8], "ωB97M-V": [9.1, 10.6, 11.6], "spread": [2.6, 2.0, 1.7]}}}, "fastest_reaction_by_r²SCAN+rVV10_at_250_C": {"equation": "OH* + BuSH → SBu* + H₂O", "sort": "condensation of its S–H with the face's O–H group", "lengths_at_its_top_Å": {"S–H, parting": 1.76, "Si–O, parting": 1.8, "H–O, forming": 1.11, "Si–S, forming": 2.4}, "reaction_energy_with_the_by_product_in_the_gas_eV": {"r²SCAN+rVV10": 0.29, "rev-vdW-DF2": 0.25, "optB88-vdW": 0.14, "HSE06-D3(BJ)": 0.13, "ωB97M-V": 0.24, "spread": "0.16 eV (55%)"}, "desorption_barrier_of_the_by_product_eV": {"r²SCAN+rVV10": 0.32, "rev-vdW-DF2": 0.26, "optB88-vdW": 0.31, "HSE06-D3(BJ)": 0.26, "ωB97M-V": 0.28, "spread": "0.06 eV (19%)"}, "vibrations": "calculated and estimated", "log10_prefactor_per_second_at_250_C": 11.5}, "other_reactions": [{"equation": "BuSH → SBu* + H*, by S–H scission, opening one of the face's Si–O bonds", "r²SCAN+rVV10": {"reaction_energy_eV": -0.4}, "notes_on_the_results": {"doubts": ["At 250 °C its product mostly falls back."]}}]}}, "inhibitor_layers": {"Cu(111)": {"form": "a layer of C₄H₉S from BuSH, held by S–Cu bonds (BuSH → C₄H₉S* + ½ H₂)", "molecules_in_the_cell": 9, "molecules_per_nm2": 6.1, "height_Å": 7.9, "bonds_to_the_face": {"S–Cu": {"for_each_molecule": 3.0, "mean_Å": 2.31}}, "share_of_the_face_hidden_from_above": 0.97, "widest_opening_from_above_Å": 0.4, "widest_opening_with_one_missing_Å": 2.2, "energy_of_adding_the_first_eV": {"r²SCAN+rVV10": -1.59, "rev-vdW-DF2": -1.2, "optB88-vdW": -1.23, "spread": "0.39 eV (25%)"}, "loss_by_heat": {"equation": "C₄H₉S* → C₄H₉* + S*", "doubts": ["Some of these results are doubtful; see the notes after them."], "reaction_energy_eV": {"r²SCAN+rVV10": 1.39, "rev-vdW-DF2": 1.29, "optB88-vdW": 1.25, "spread": "0.14 eV (10%)"}, "vibrations": "calculated and estimated", "log10_rate_of_crossing_its_top_per_molecule_per_second": {"r²SCAN+rVV10": [-5.1, -1.6, 0.7], "rev-vdW-DF2": [-3.7, -0.5, 1.7], "optB88-vdW": [-3.4, -0.3, 1.9], "spread": [1.7, 1.3, 1.2]}, "notes_on_the_results": {"doubts": ["By r²SCAN+rVV10 at 250 °C its product mostly falls back, so its rate of crossing is an upper limit on its decomposing by this path.", "In C₄H₉S* → C₄H₉* + S* nothing was followed to the gas. Its products lie where the path ended, which may be far above their lowest places. So the molecule may decompose nearly as fast as it crosses that top."]}}, "loss_by_H₂": {"equation": "C₄H₉S* + H₂ → BuSH + H*", "reaction_energy_with_the_by_product_in_the_gas_eV": {"r²SCAN+rVV10": 1.69, "rev-vdW-DF2": 1.47, "optB88-vdW": 1.7, "spread": "0.23 eV (14%)"}, "the_same_with_the_product_settled_to_a_lower_form_which_the_rates_do_not_use_eV": {"r²SCAN+rVV10": 1.4, "rev-vdW-DF2": 1.22, "optB88-vdW": 1.45, "spread": "0.23 eV (16%)"}, "vibrations": "calculated", "notes_on_the_results": {"doubts": ["This is of H₂'s binding. No bound state of the whole molecule was found."]}}}, "SiOCH": {"no_layer": "No layer was built, since by r²SCAN+rVV10 the whole molecule leaves within a second even at 100 °C, and no reaction that was found would leave a lasting product within an hour at 1 kPa and up to 400 °C."}}, "precursor_on_a_full_layer": {"Cu(111)": {"note": "These take the layer as given, though r²SCAN+rVV10 doesn't show it to stay at 350 °C.", "cell": "1.48 nm², with 234 atoms in the slab and its layer, 2×2 k-points and a cutoff of 540 eV", "not_searched": ["The clean face's reaction CoCp(CO)₂ → C₇H₄CoO₂* + H*, by C–H scission wasn't searched here."], "whole_molecule": {"held_by": "no bond or hydrogen bond, going by distances", "shortest_distances_Å": {"its Co to an inhibitor's H": 3.19}, "height_of_its_Co_above_the_undisturbed_layer's_highest_heavy_atom_Å": 3.4, "bader_charge_of_the_bound_molecule_e": 0.0, "binding_energy_eV": {"r²SCAN+rVV10": -0.37, "rev-vdW-DF2": -0.35, "optB88-vdW": -0.53, "spread": "0.18 eV (49%)"}, "vibrations": "estimated", "desorption": {"log10_rate_constant_per_second": {"r²SCAN+rVV10": ["at once", "at once", "at once"], "rev-vdW-DF2": ["at once", "at once", "at once"], "optB88-vdW": [12.3, "at once", "at once"]}}}}}, "precursor_on_a_layer_with_one_molecule_missing": {"Cu(111)": {"note": "These take the layer as given, though r²SCAN+rVV10 doesn't show it to stay at 350 °C.", "cell": "1.48 nm², with 220 atoms in the slab and its layer, 2×2 k-points and a cutoff of 540 eV", "not_searched": ["The clean face's reaction CoCp(CO)₂ → C₇H₄CoO₂* + H*, by C–H scission wasn't searched here.", "The products of scission of its Co–C₅H₅ bond didn't keep their bonds as DFT relaxed them."], "whole_molecule": {"held_by": "no bond or hydrogen bond, going by distances", "shortest_distances_Å": {"its O to an inhibitor's H": 2.57}, "height_of_its_Co_above_the_undisturbed_layer's_highest_heavy_atom_Å": 1.6, "bader_charge_of_the_bound_molecule_e": 0.0, "binding_energy_eV": {"r²SCAN+rVV10": -0.5, "rev-vdW-DF2": -0.41, "optB88-vdW": -0.65, "spread": "0.24 eV (48%)"}, "vibrations": "estimated", "desorption": {"log10_rate_constant_per_second": {"r²SCAN+rVV10": [12.6, "at once", "at once"], "rev-vdW-DF2": ["at once", "at once", "at once"], "optB88-vdW": [10.8, 12.0, 12.8]}}}, "fastest_reaction_by_r²SCAN+rVV10_at_250_C": {"equation": "[C₄H₉S]* + CoCp(CO)₂ → [C₄H₉S]Co(C₅H₅)(CO)* + CO, where the inhibitor's group is in square brackets", "sort": "an attack at a lone pair of the inhibitor's S", "lengths_at_its_top_Å": {"Co–C, parting": 2.97, "Co–S, forming": 2.23}, "reaction_energy_with_the_by_product_in_the_gas_eV": {"r²SCAN+rVV10": 1.36, "rev-vdW-DF2": 1.53, "optB88-vdW": 1.23, "spread": "0.30 eV (22%)"}, "desorption_barrier_of_the_by_product_eV": {"r²SCAN+rVV10": 0.39, "rev-vdW-DF2": -0.18, "optB88-vdW": -0.15, "spread": "0.57 eV (146%)"}, "vibrations": "estimated", "log10_prefactor_per_second_at_250_C": 10.3}, "other_reactions": [{"equation": "CoCp(CO)₂ → Co(C₅H₅)(CO)* + CO*", "r²SCAN+rVV10": {"reaction_energy_eV": 0.89}, "notes_on_the_results": {"doubts": ["At 250 °C its product mostly falls back."]}}]}}, "comparison": {"about": "These are calculated steps on ideal slabs, and no forecast of whether or where a film grows, even where the methods agree. A rule that we built on such steps called 22 of 50 published cases of selective deposition rightly (44%), where always saying “no selectivity” gets 25. What follows comes from the same states as the rates above. The precursor's uptake is how often an empty site gains it for at least a second. Where the bound molecule stays that long, every collision is assumed to count, less any that a calculated saddle before that state turns back. Otherwise it's the collisions times the chance of its likeliest reaction that leaves its central atom there. It has a range where a product can fall back or carry that atom off, or where the whole molecule, if it ignored its neighbours, would fill most sites but leaves within a second, as the further step that uses that state up takes a second or no time. Where r²SCAN+rVV10 has a by-product leave within that second, its calculated exit is the further step, and gives no range. By our own criterion the inhibitor stays where a lone molecule takes the layer's form within 100 s at 100 Pa, and then can't return to the gas within a second. A form that loses an H to a metal, or an acidic one to a bare metallic nitride's N or a metal's adsorbed O (whose hop to the metal is assumed), stays instead unless it's over 0.2 eV uphill in free energy, with that H adsorbed or gone as H₂ at 0.1 Pa, and always where we lack the H's energy. The layer is then taken to be complete, unless heat removes one of its molecules, or takes one over the top of a scission on a metal (other than a β hydrogen's), within a second, which may only thin it, and the precursor then has no rate. Nor has it where a form that wouldn't last crosses such a top, or loses one of two fragments other than H, sooner than it returns to the gas. Otherwise, where no form stays the surface is taken to be clean, though a few molecules may still break there, and where only another form does, whose layer wasn't calculated, the precursor has no rate. A layer is full by our own cut-off on what a further molecule gains, and a missing molecule's site is as it was before the inhibitor came. Further bonds, cross-links and reactions of a molecule's leftover ligands are left out, and only a few sorts of loss were searched. A form that has given off a by-product is assumed not to return, though on a hydroxylated oxide it might, by taking a neighbouring OH's proton.", "the_inhibitor's_fate": {"Cu(111)": {"r²SCAN+rVV10": ["stays", "stays", "may decompose"], "rev-vdW-DF2": ["stays", "stays", "may decompose"], "optB88-vdW": ["stays", "stays", "thins or decomposes"]}, "SiOCH": {"r²SCAN+rVV10": ["reacts too slowly to stay", "reacts too slowly to stay", "reacts too slowly to stay"], "rev-vdW-DF2": ["reacts too slowly to stay", "reacts too slowly to stay", "reacts too slowly to stay"], "optB88-vdW": ["reacts too slowly to stay", "reacts too slowly to stay", "reacts too slowly to stay"], "HSE06-D3(BJ)": ["reacts too slowly to stay", "reacts too slowly to stay", "reacts too slowly to stay"], "ωB97M-V": ["reacts too slowly to stay", "reacts too slowly to stay", "reacts too slowly to stay"]}}, "log10_of_the_precursor's_uptake_on_Cu(111)_over_that_on_SiOCH": {"without the inhibitor": {"r²SCAN+rVV10": [19.3, "13.3 to 15.9", "11.0 to 13.9"], "rev-vdW-DF2": ["13.1 to 18.3", "8.1 to 15.5", "6.9 to 13.4"], "optB88-vdW": ["10.1 to 15.0", "5.3 to 12.6", "3.9 to 11.0"], "spread": [9.2, 8.0, 7.1]}}, "at_250_C": {"the inhibitor": "By r²SCAN+rVV10, on Cu(111) the inhibitor stays, and on SiOCH it reacts too slowly to stay. On Cu(111) heat breaks up a better-held molecule of the layer in very roughly 10^2 s (C₄H₉S* → C₄H₉* + S*, +1.4 eV), though its fragments lie so high, where its path ended, that they would nearly always rejoin. What that leaves can differ from the calculated gap.", "without the inhibitor": "By r²SCAN+rVV10, on Cu(111) the precursor is taken up by reacting (CoCp(CO)₂ → C₇H₄CoO₂* + H*, by C–H scission), at about 10^2 s⁻¹, or at about 10^4 s⁻¹ if the product of another path (CoCp(CO)₂ → Co(C₅H₅)(CO)* + CO*), which can fall back, is used up at once. On Cu(111) that holds only if the H that it loses doesn't return. On SiOCH the precursor is taken up by reacting (O–H* + CoCp(CO)₂ → O–Co(CO)₂* + CpH), at under 10^-10 s⁻¹. Its calculated uptake is at least tenfold faster on Cu(111) by all 3 methods."}}, "run_times": {"about": "Measured hours of all the calculations that this pair draws on, most of which other records share. A card is a GPU.", "programs": ["dft", "dft", "PET-MAD-S 1.6.0", "dft-python", "simple-dftd3 1.7"], "r²SCAN+rVV10": {"core_hours": 2602.3}, "rev-vdW-DF2": {"core_hours": 254.02}, "optB88-vdW": {"core_hours": 251.02}, "HSE06-D3(BJ)": {"core_hours": 23.97, "card_hours": 0.04}, "ωB97M-V": {"core_hours": 250.8, "card_hours": 0.08}, "searches, and other runs": {"core_hours": 1003.77, "card_hours": 0.25}}}